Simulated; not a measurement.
{"formula": "Pb2NbO2(SeO3)2Cl", "space_group": "P2_1", "property": "relaxed structure and ground state", "method": {"name": "PBE", "program": "dft", "in_general": "The crystal is relaxed with density functional theory in a plane-wave PAW code, using PBE, a GGA functional, with spin. DFT starts from a learned potential's guess (PET-MAD or PET-OMat) where that lies near the starting structure, and from the starting structure too where the guess goes far. A few collinear magnetic orders are tried wherever a moment survives, and the relaxation keeps the starting symmetry unless such an order lowers it. All this is at 0 K, for perfectly ordered crystals, without zero-point energy, spin–orbit coupling, a Hubbard U or long-range dispersion forces.", "caveats": ["Spin–orbit coupling, which is left out, may narrow this gap. In our tests on 186 insulators with lead, pooled over methods from PBE and r²SCAN to hybrids and G₀W₀, it took 0.3 eV off the gap in the median, and up to 1.4."]}, "values": {"volume_Å3_per_atom": 17.74, "density_g_per_cm3": 5.54, "formation_energy_eV_per_atom": -1.441, "band_gap_eV": 2.45, "least_direct_gap_eV": 2.53, "magnetic_order": "none"}, "structure": {"cell": {"a": 8.933, "b": 5.496, "c": 10.98, "beta": 112.89}, "sites": [["Pb", "2a", 0.1809, 0, 0.2072], ["Pb", "2a", 0.3212, 0.4449, 0.5252], ["Nb", "2a", 0.3432, 0.4342, 0.9282], ["Se", "2a", 0.1168, 0.9325, 0.7904], ["Se", "2a", 0.4772, 0.4359, 0.2671], ["Cl", "2a", 0.1615, 0.9283, 0.4616], ["O", "2a", 0.087, 0.3914, 0.2688], ["O", "2a", 0.1337, 0.2044, 0.8771], ["O", "2a", 0.1769, 0.7169, 0.919], ["O", "2a", 0.3145, 0.3691, 0.1229], ["O", "2a", 0.3287, 0.49, 0.7639], ["O", "2a", 0.4202, 0.6918, 0.3285], ["O", "2a", 0.4337, 0.2147, 0.3651], ["O", "2a", 0.477, 0.1402, 0.9672]], "relaxed_in": "PBE", "starting_structure": "a measured one from the Crystallography Open Database", "before_relaxation": {"space_group": "P2_1", "cell": {"a": 8.511, "b": 5.415, "c": 10.73, "beta": 111.75}, "sites": [["Pb", "2a", 0.1832, 0, 0.1984], ["Pb", "2a", 0.3039, 0.458, 0.5168], ["Nb", "2a", 0.341, 0.4547, 0.9334], ["Se", "2a", 0.1165, 0.9561, 0.7982], ["Se", "2a", 0.4852, 0.449, 0.2735], ["Cl", "2a", 0.1339, 0.9346, 0.4528], ["O", "2a", 0.0914, 0.4043, 0.267], ["O", "2a", 0.1236, 0.2253, 0.8846], ["O", "2a", 0.174, 0.7423, 0.9293], ["O", "2a", 0.3194, 0.3875, 0.1291], ["O", "2a", 0.3281, 0.5164, 0.7678], ["O", "2a", 0.4209, 0.701, 0.3358], ["O", "2a", 0.44, 0.2256, 0.3682], ["O", "2a", 0.4679, 0.1475, 0.9633]]}}, "measured": ["Measured at an unlisted temperature: a = 8.511 Å, b = 5.415 Å, c = 10.730 Å and β = 111.75° (Cao et al., Chemical Communications, 2013; COD 7109946). The relaxed volume is 8.1% larger. In the measured cell, the relaxed fractional coordinates put every atom within 0.23 Å of its measured place."], "notes_on_the_results": {"notes": ["Relaxed Pb₂NbO₂(SeO₃)₂Cl: space group P2_1, 28 atoms in the primitive cell, 17.74 Å³ per atom, 5.54 g/cm³", "Neighbours: Pb1 has 4 O at 2.50 to 2.69 Å and 1 Cl at 2.89 Å [1 more O at 3.06 Å]. Pb2 has 6 O at 2.53 to 2.96 Å and 2 Cl at 2.97 and 3.13 Å. Nb has 6 O at 1.78 to 2.28 Å [NbO₆ octahedron, uneven bonds, angles 75 to 103°]. Se1 and Se2 have 3 O at 1.69 to 1.76 Å [SeO₃ trigonal pyramid]. Cl has 3 Pb (1 at 2.89, 1 at 2.97 and 1 at 3.13 Å). O1 has 1 Se at 1.69 Å and 2 Pb at 2.50 and 2.79 Å. O2 and O3 have 1 Se at 1.75 to 1.76 Å and 1 Nb at 2.12 to 2.14 Å (Se–O–Nb 121 to 122°). O4 has 1 Se at 1.72 Å, 1 Nb at 2.28 Å (Se–O–Nb 118°) and 1 Pb at 2.69 Å. O5 has 1 Nb at 1.78 Å and 1 Pb at 2.61 Å (Nb–O–Pb 164°). O6 and O7 have 1 Se at 1.72 to 1.76 Å and 3 Pb at 2.53 to 2.96 Å. O8 has 2 Nb at 1.94 and 1.96 Å (155° apart). The shortest Nb–Nb distance is 3.80 Å.", "Formation energy: −1.441 eV per atom, from fcc Pb (space group Fm-3m), bcc Nb (space group Im-3m), trigonal Se (space group P3_121), Cl₂ molecules and O₂ molecules.", "Magnetism: no moments survive from a start with parallel spins.", "Band gap (PBE): 2.45 eV, indirect, from a point near k = (0, 0.37, 0.5) to Γ. The least direct gap is 2.53 eV, at the zone-boundary point k = (0, 0, 0.5). Spin–orbit coupling, which is left out, may narrow this gap. In our tests on 186 insulators with lead, pooled over methods from PBE and r²SCAN to hybrids and G₀W₀, it took 0.3 eV off the gap in the median, and up to 1.4. Here k is in the reciprocal axes of the conventional cell."]}, "run_times": {"this_calculation": ["The learned potential PET-MAD, first guess at the structure, which DFT may not use (28 atoms): 14 s on 4 vCPUs (AMD EPYC).", "PBE single point (28 atoms, 24 k-points, spin-polarised): 27 s on 4 vCPUs (AMD EPYC).", "PBE relaxation, 3 runs (28 atoms): from 13 s (24 k-points, 7 steps) to 16 s (96 k-points, 2 steps) on 16 vCPUs (AMD EPYC), summing to 45 s.", "PBE single point with band energies, 2 runs (28 atoms, 24 k-points): 17 s (bands at 58 k-points) and 24 s (bands at 19 k-points) on 16 vCPUs (AMD EPYC).", "Together these used 26 vCPU-minutes."]}}